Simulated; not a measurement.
{"formula": "NdPtGa", "space_group": "Pnma", "property": "surface energy and work function", "of": {"face": "(0 0 1)", "termination": "Ga, with Pt at 0.15 Å beneath it as cut"}, "method": {"name": "r²SCAN on a slab", "program": "our DFT code", "known_error": "In our r²SCAN tests, work functions were 0.2 eV too low on average and up to 0.7 (37 faces of 16 crystals), and five elements' mean surface energies within 21% of measurement; compounds' are untested."}, "notes": ["The surface stress is rough: in our test on one face of a metal, it went from 0.8 to 1.9 N/m with the mesh and the thickness.", "The cut breaks 12.4 Nd–Ga (3.13 to 3.28 Å), 12.4 Pt–Ga (2.63 Å), 6.2 Nd–Nd (3.80 Å) and 6.2 Nd–Pt (2.98 Å) bonds per nm², for the two new faces together.", "The slab is bare and stoichiometric. A learned potential (PET-OMat) chose its cut and starting positions, from which r²SCAN relaxed it. A reconstruction may have been missed, and no other thickness was tried.", "The values leave out spin–orbit coupling.", "The remaining notes are on the crystal's structure and ground state.", "Nd is calculated as trivalent, with its 4f electrons held in the core, so their moment and levels are left out. Its PAW file is pslibrary's, regenerated with an added f projector that was set by agreement with VASP.", "The ground state's values with spin–orbit coupling are our DFT code's without it, plus the changes that VASP finds in r²SCAN, since our DFT code can't add it with our PAW files that hold 4f electrons in the core."], "caution": "The crystal's structure or ground state is in some doubt; see the notes after the results.", "values": {"surface_energy_J_per_m2": 1.43, "work_function_eV": 4.06, "tensile_surface_stress_averaged_over_directions_N_per_m": 0.8, "outer_atoms_move_out_from_slab_middle_A": {"Ga": -0.04}}, "structure": {"cell": {"a": 7.179, "b": 4.482, "c": 7.735}, "sites": [["Nd", "4c", 0.0176, 0.25, 0.1973], ["Pt", "4c", 0.2856, 0.25, 0.9037], ["Ga", "4c", 0.1693, 0.25, 0.5767]], "relaxed_in": "r²SCAN", "starting_structure": "a calculated one from the Materials Project", "slab": {"atoms": 24, "thickness_A": 15.5, "surface_cell": {"a": 4.48, "b": 7.18, "gamma": 90.0}}}, "ground_state": {"method": "r²SCAN", "program": "our DFT code", "energy_above_hull_meV_per_atom": 0, "magnetic_order_without_4f_moments": "none"}, "notes_on_the_results": {"notes": ["Another cut of this face gives 1.47 J/m².", "The remaining notes are on the crystal's structure and ground state.", "Learned potentials relaxed some other structures of this formula and put them higher, and DFT didn't calculate them, so one may still be lower."]}, "run_times": {"this_property": ["The learned potential PET-OMat, first guess at the structure, which DFT may not use (12 atoms): 8 s on 4 vCPUs (AMD EPYC).", "The learned potential PET-OMat, screening and relaxations of candidate slabs, 3 runs (at most 112 atoms): from 45 s (1 face) to 4.4 min (13 faces) on 16 vCPUs (AMD EPYC), summing to 6.1 min.", "Our DFT code, r²SCAN relaxation in a fixed cell, 4 runs (24 atoms, cell with vacuum): from 27 s (45 k-points, 5 steps) to 51 s (36 k-points, 6 steps) on 16 vCPUs, summing to 2.7 min.", "Our DFT code, r²SCAN single point, 7 runs: from 21 s (12 atoms, 1,014 k-points) to 75 s (24 atoms, 104 k-points, cell with vacuum) on 16 vCPUs, summing to 4.6 min.", "Together these used 3.6 vCPU-hours.", "These runs were for 4 cuts of its faces together."]}}